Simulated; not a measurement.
{"formula": "CuPN2", "space_group": "I-42d", "property": "elastic stiffness", "method": {"name": "r²SCAN, from the stresses under strains of about 1% with the atoms relaxed, at 0 K", "program": "dft", "known_error": "In our tests of r²SCAN on semiconductors and insulators without moments, the bulk modulus was typically 6% from the measured one (167 crystals), and the shear modulus 4%, mostly too high (57)."}, "notes": ["The constants are the independent ones, in Voigt's notation, with x along a and y in the plane of a and b.", "The first three moduli are a polycrystal's, as Hill's means of Reuss's and Voigt's bounds, and they give the sound speeds and the Debye temperature. The hydrostatic bulk modulus is a single crystal's, in the limit of zero pressure. The minimum conductivity is Cahill's estimate of what vibrations alone would carry in the same solid fully disordered, at high temperature, and isn't the crystal's.", "An elastically stable crystal can still have unstable vibrations.", "The remaining notes are on the crystal's structure and ground state.", "The gap in r²SCAN is typically 20 to 30% too narrow, by our tests."], "structure": {"cell": {"a": 4.461, "c": 7.692}, "sites": [["Cu", "4a", 0, 0, 0], ["P", "4b", 0, 0, 0.5], ["N", "8d", 0.3341, 0.25, 0.125]], "relaxed_in": "r²SCAN", "starting_structure": "a calculated one from the Materials Project"}, "values": {"bulk_modulus_GPa": 222, "shear_modulus_GPa": 108, "young_modulus_GPa": 278, "poisson_ratio": 0.29, "elastically_stable": true, "elastic_constants_GPa": {"C11": 315, "C12": 151, "C13": 179, "C33": 356, "C44": 135, "C66": 128}, "density_g_per_cm3": 5.32, "hydrostatic_bulk_modulus_GPa": 220, "bulk_modulus_bounds_GPa": [220, 223], "shear_modulus_bounds_GPa": [104, 111], "universal_anisotropy_index": 0.36, "bulk_over_shear_modulus": 2.05, "young_moduli_along_x_y_z_GPa": [208, 208, 218], "linear_compressibilities_along_x_y_z_per_TPa": [1.74, 1.74, 1.06], "longitudinal_sound_speed_km_per_s": 8.29, "transverse_sound_speed_km_per_s": 4.5, "mean_sound_speed_km_per_s": 5.03, "debye_temperature_K": 705, "minimum_lattice_thermal_conductivity_W_per_m_K": 2.1}, "ground_state": {"method": "r²SCAN", "program": "dft", "energy_above_hull_meV_per_atom": 16, "magnetic_order": "none"}, "run_times": {"this_property": ["r²SCAN relaxation in a fixed cell for the elastic constants, 2 runs (8 atoms, 245 k-points, 6 steps): 13 to 26 s each on 16 vCPUs.", "r²SCAN relaxation in a fixed cell for the elastic constants, 3 runs (8 atoms, 245 k-points): from 5 s (1 step) to 25 s (6 steps) on 4 vCPUs (AMD EPYC), summing to 51 s.", "Together these used 14 vCPU-minutes."]}}